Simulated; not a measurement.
{"formula": "Sm2O3", "space_group": "Ia-3", "property": "lattice thermal conductivity", "of": {"temperature_K": 300}, "method": {"name": "the phonons' Boltzmann equation with three-phonon, four-phonon and isotope scattering, and wave-like tunnelling between branches, on forces from r²SCAN", "program": "Our DFT code, phono3py 4.13 and FourPhonon 1.3, with our own scripts for the force constants and the isotopes' scattering", "known_error": "In our test of r²SCAN near 300 K on 44 crystals that are bonded in three dimensions, it lay typically 13% above single crystals' measured values and 50% above polycrystals', and one in ten was off by a factor of 2. Our tests used an earlier version of our scripts."}, "notes": ["The conductivity is a mean over directions, for the perfect lattice as it is at 0 K, whether or not that survives to this temperature.", "The force constants were fitted to the forces in 36 randomly displaced supercells, with Born charges found by perturbation theory in our DFT code with r²SCAN.", "The strongest bonds set the cubic forces' share, which says little of a loosely held atom.", "The carriers' medians are weighted by the heat that each mode carries, and that of the free path needn't be the product of the other two. These medians follow whichever modes still carry the heat, so more scattering can raise them.", "Branches are counted from the lowest at each wavevector.", "The phonons' mesh has 125 wavevectors, and a listed mode's share of the heat is that of all its equivalent wavevectors together. The modes nearest Γ also stand for the longer waves that the mesh misses, so their shares, and those of the lowest frequencies, depend on the mesh.", "Tunnelling between branches is in the conductivity, and is left out of the shares of the heat and of the medians.", "The 4f levels of Sm, which scatter phonons and hold heat in a real crystal, are left out.", "An element's sites are numbered in the order in which the structure lists them.", "Wavevectors q are in the reciprocal axes of the conventional cell.", "Our tests of these vibrations against measurement had no crystal with a partly filled 4f shell in the core.", "The remaining notes are on the crystal's structure and ground state.", "Sm is calculated as trivalent, with its 4f electrons held in the core, so their moment and levels are left out. Its PAW file is pslibrary's, regenerated with an added f projector that was set by agreement with VASP.", "Sm's empty 4f level may really lie below the conduction band, and narrow the gap.", "The gap in r²SCAN is usually too narrow, unless a real 4f level lies inside it."], "structure": {"cell": {"a": 10.933}, "sites": [["Sm", "8a", 0, 0, 0], ["Sm", "24d", 0.2814, 0, 0.25], ["O", "48e", 0.0998, 0.1408, 0.6289]], "relaxed_in": "r²SCAN", "starting_structure": "a calculated one from the Materials Project"}, "values": {"conductivity_W_per_m_K": null, "isotopically_pure_conductivity_W_per_m_K": null, "conductivity_in_100_nm_grains_W_per_m_K": 5.0, "frequency_below_which_heat_is_carried_in_100_nm_grains_cm-1": {"50%": 65, "90%": 140}, "percent_of_heat_by_the_lowest_three_branches_in_100_nm_grains": 54, "lattice_thermal_diffusivity_mm2_per_s": null, "isochoric_heat_capacity_MJ_per_m3_K": 2.11, "heat_carriers": null, "frequency_below_which_heat_is_carried_cm-1": {"50%": 45, "90%": 107}, "percent_of_heat_by_frequency_cm-1": {"0 to 40": 27, "40 to 60": 42, "60 to 80": 12, "80 to 100": 7, "100 to 120": 4, "120 to 140": 3, "over 140": 4}, "percent_of_heat_by_branch": {"1": 30, "2": 23, "3": 23, "4": 1, "5": 2, "6": 5, "7 to 120": 16}, "modes_that_carry_the_most_heat": [{"branch": 3, "at": "q = (1/5, 1/5, 0)", "equivalent_wavevectors": 12, "frequency_cm-1": 48, "speed_km_per_s": 5.3, "lifetime_ps": 52, "percent_of_heat": 16.2}, {"branch": 1, "at": "q = (1/5, 1/5, 0)", "equivalent_wavevectors": 12, "frequency_cm-1": 22, "speed_km_per_s": 2.5, "lifetime_ps": 200, "percent_of_heat": 13.4}, {"branch": 2, "at": "q = (1/5, 1/5, 0)", "equivalent_wavevectors": 12, "frequency_cm-1": 26, "speed_km_per_s": 3.0, "lifetime_ps": 90, "percent_of_heat": 9.2}, {"branch": 1, "at": "q = (2/5, 1/5, 1/5)", "equivalent_wavevectors": 24, "frequency_cm-1": 40, "speed_km_per_s": 2.6, "lifetime_ps": 59, "percent_of_heat": 6.8}, {"branch": 2, "at": "q = (2/5, 1/5, 1/5)", "equivalent_wavevectors": 24, "frequency_cm-1": 41, "speed_km_per_s": 2.6, "lifetime_ps": 49, "percent_of_heat": 5.1}, {"branch": 3, "at": "q = (2/5, 0, 0)", "equivalent_wavevectors": 6, "frequency_cm-1": 65, "speed_km_per_s": 5.1, "lifetime_ps": 39, "percent_of_heat": 4.6}, {"branch": 6, "at": "q = (2/5, 1/5, 1/5)", "equivalent_wavevectors": 24, "frequency_cm-1": 80, "speed_km_per_s": 3.8, "lifetime_ps": 18, "percent_of_heat": 4.2}, {"branch": 1, "at": "q = (2/5, 2/5, 0)", "equivalent_wavevectors": 12, "frequency_cm-1": 43, "speed_km_per_s": 2.3, "lifetime_ps": 57, "percent_of_heat": 2.2}], "heat_capacity_weighted_anharmonic_linewidth_percent_of_frequency": 1.5, "cubic_forces_at_classical_thermal_displacements_percent_of_harmonic": 15, "four_phonon_percent_of_heat_carrying_phonons_scattering": null, "tunnelling_percent_of_conductivity": null}, "ground_state": {"method": "r²SCAN", "program": "our DFT code", "energy_above_hull_meV_per_atom": 0, "magnetic_order_without_4f_moments": "none"}, "notes_on_the_results": {"notes": ["The isotopes' scattering is by Tamura's formula, with each atom's density of modes from our own sum over 8,333 wavevectors, in place of phono3py's widths. The Boltzmann equation's time includes two further solutions that were made as checks.", "The bulk crystal's conductivity isn't settled, since in the relaxation-time approximation it changes by 13% between a coarser mesh of phonons and this one. That goes for the figures that rest on it too, and the value in grains and the shares of the heat are only rough.", "The conductivity would be 2% higher without four-phonon scattering, and 1% higher in the relaxation-time approximation.", "Our own correction for the longest sound waves, which phono3py's mesh samples poorly, gives 19% of the conductivity.", "The grains' walls are taken to scatter every phonon. The conductivity in grains includes 0.73 W/(m K) of tunnelling, which was calculated again with the walls' scattering added to the modes' widths.", "Tunnelling isn't calculated again for the mean values without four-phonon scattering and with one isotope of each element, but is held at 0.73 W/(m K).", "By the fitted force constants, the lowest optical mode at Γ is 79 cm⁻¹, with 96% of its kinetic energy on Sm (71% on Sm1 and 25% on Sm2); and the lowest mode of the waves that double the cell, at N, is 52 cm⁻¹, moving the atoms mostly across the wavevector, with 89% of its kinetic energy on Sm (63% on Sm2 and 26% on Sm1) and 11% on O. A mode can be low because its atoms are heavy, so these shares needn't show which atom is held most loosely.", "A separate calculation of its harmonic spectrum, by frozen waves, found no imaginary mode at its own wavevectors."]}, "run_times": {"this_property": ["Drawing of randomly displaced supercells: 4 s on 4 vCPUs (AMD EPYC).", "Our DFT code, r²SCAN single point, 40 runs: from 16 s (120 atoms, 2 k-points) to 96 s (200 atoms, 4 k-points) on 16 vCPUs (AMD EPYC), summing to 25 min.", "Our DFT code, r²SCAN DFPT permittivity and Born charges with their ground state (40 atoms, 3×3×3 k-mesh): 1.9 min on 16 vCPUs (AMD EPYC).", "phono3py and FourPhonon, phonon Boltzmann transport with three-phonon scattering and randomly sampled four-phonon processes, after a fit of force constants to given forces (40 atoms, 125 three-phonon q-points): 3.3 min on 16 vCPUs (AMD EPYC).", "Together these used 8.0 vCPU-hours."]}}